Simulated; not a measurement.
{"formula": "Ca3Zn", "space_group": "Cmcm", "property": "magnetic ground state among collinear orders", "method": {"name": "r²SCAN", "program": "dft", "known_error": "On metals with no moment on V to Ni or in an f shell in our tests, it told rightly whether a magnet has a net moment or is an antiferromagnet in 4 of 7, gave moments to 7 of 18 that have no magnetic order, and made weak magnets' moments several times too large. Its competing phases and elements may have used one too. Put on one zero, their energies agreed within 0.13 meV per atom in nine of ten, but about one magnetic run in fifty ended in another state."}, "notes": ["The moments are spins alone, and a site's is that within a sphere whose radius is about 0.4 of its atom's shortest bond.", "The polarisation is averaged over about 0.1 eV."], "caution": "Some of these results are doubtful; see the notes after them.", "structure": {"cell": {"a": 4.094, "b": 13.228, "c": 10.137}, "sites": [["Ca", "4c", 0, 0.0719, 0.25], ["Ca", "8f", 0, 0.3558, 0.0632], ["Zn", "4c", 0, 0.7459, 0.25]], "relaxed_in": "r²SCAN", "starting_structure": "a calculated one from the Materials Project"}, "values": {"magnetic_order": "ferromagnetic", "kind_of_order_is_decided_in_this_method": false, "net_moment_μB_per_formula_unit": 0.29, "magnetisation_T": 0.025, "site_moments_μB": {"Zn": 0.1}, "spin_polarisation_at_fermi_level_percent": 2, "list_of_orders": [{"order": "parallel spins", "energy_meV_per_magnetic_atom": 0}, {"order": "no moments", "energy_meV_per_magnetic_atom": 14.6}]}, "ground_state": {"method": "r²SCAN", "program": "dft", "energy_above_hull_meV_per_atom": 1}, "notes_on_the_results": {"notes": ["By their coarse meshes of k-points, the list's energies can be several meV off.", "The magnetic order is undecided, since a rougher run with opposed spins, which are slight within the atomic spheres, ended near or below parallel spins and wasn't followed up. The values are for the lowest of the other states. DFT often gives a metal weak moments that the real one lacks, so this one's may not be real.", "No state is clearly lower than this one, of those found from seven collinear starts. The list's distances and energies, per Zn, are from rougher runs with fewer k-points, on the structure relaxed from parallel spins. With the two compared states relaxed and with the full k-points, the best other state lies 13.8 meV per Zn higher. One rougher run, whose opposed spins are slight within the atomic spheres, ended 0.3 meV per Zn below parallel spins, and isn't counted among the other states. So their lead may be smaller."]}}